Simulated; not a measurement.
{"formula": "SnIr2Te6", "space_group": "C2/m", "property": "Bader charges", "method": {"name": "r²SCAN+rVV10, with Bader's analysis of the density", "program": "our DFT code", "known_error": "In our tests on over 100 crystals, our DFT code's and VASP's mean charges of an element differed by 0.01 e in the median, and by about 0.3 e at most, in perchlorates, where our DFT code's match a calculation with all the electrons."}, "notes": ["Sites are numbered by element in the order of the structure's list, and are given only where an element's atoms differ by 0.05 e or more.", "A Bader charge is not an oxidation state: in a salt it's usually smaller, and in an alloy it also counts how the atoms share the space.", "Our own script averages the atoms' charges, and gives any maximum of the density on a bond between two like atoms of a non-metal or metalloid to those atoms.", "Electrons between the atoms, as in an electride, count as an atom's unless the density has a maximum there.", "The values leave out spin–orbit coupling."], "values": {"mean_charges_e": {"Sn": 0.7, "Ir": -0.39, "Te": 0.01}, "charges_of_unlike_sites_e": {"Te1": -0.03, "Te2": 0.24, "Te3": -0.16}, "mean_basin_volumes_Å3": {"Sn": 23.2, "Ir": 20.9, "Te": 30.1}}, "structure": {"cell": {"a": 21.077, "b": 4.078, "c": 5.719, "beta": 93.3}, "sites": [["Sn", "2a", 0, 0, 0], ["Ir", "4i", 0.3338, 0, 0.5345], ["Te", "4i", 0.1323, 0, 0.1875], ["Te", "4i", 0.2182, 0, 0.7114], ["Te", "4i", 0.4451, 0, 0.3333]], "relaxed_in": "r²SCAN+rVV10", "starting_structure": "a calculated one from the Open Quantum Materials Database"}, "ground_state": {"method": "r²SCAN+rVV10", "program": "our DFT code", "energy_above_hull_meV_per_atom": 106, "magnetic_order": "none"}, "run_times": {"this_property": ["Our DFT code, r²SCAN+rVV10 single point with Bader charges (9 atoms, 400 k-points): 16 s on 16 vCPUs (AMD EPYC)."]}}